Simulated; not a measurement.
{"material": "amorphous HfTiO₄ on GaN", "family": "amorphous insulators on GaN and silicon carbide", "design": {"channel": "GaN", "host": "Ti", "guest": "Hf", "share": 0.5, "nitrogen": 0}, "what": "one periodic stack of amorphous HfTiO₄ and GaN(0001), with two interfaces", "formula": "Ga120Hf18Ti18H18N120O81", "method": "Quenched from the melt with the learned potential PET-MAD, and partly relaxed in r²SCAN with the channel's inner planes held. The barriers use this stack's line-up, HSE06 edges for the channel, and dielectric-dependent PBE0 edges for the vibrating glass. The channel is two mirrored halves, whose backs are capped with hydrogen and face each other across a gap.", "check_against_measurements": {"summary": "Barriers for holes were compared with 18 photoemission values from three groups, mostly of simple oxides on GaN. A change of insulator within one group's values was 0.63 eV off, against 1.03 eV for predicting no change, but among the metal oxides alone it was hardly better than predicting no change. Barriers for electrons failed the same check (1.6 eV off, no better than no change), and oxynitrides, the interface's own dipole and the other properties are unchecked.", "properties": {"barrier for holes": {"bar": "missed, with an error in a change of 0.63 eV, where 0.5 was allowed and predicting no change gives 1.03", "least_change_taken_as_resolved": "0.65 eV"}}, "failed": {"barrier for electrons": "an error in a change of 1.63 eV, against a bar of 0.50 and 1.60 for predicting no change"}}, "known_limit": "Against 12 measured cases on GaN and SiC, ten of this method's conduction edges were within about 0.8 eV, as often high as low. MgO's was about 3 eV too low, and that of an oxide of Al and Ti 1.5 eV too high. So a change in the barrier for electrons between insulators was no better than predicting none.", "caveats": ["By our own rule, a cell is partly crystallised if its cations' strongest Bragg peak is over half a perfect crystal's. Glassy ones have 0.15 to 0.4 of it, and some lie between.", "The hybrid's gaps of these glasses can miss those of real films by about 2 eV either way. Silica's is 9.9 eV against a measured 8.9 (Afanas'ev and Stesmans, 2000), and MgO's barriers on GaN are 2.3 eV for holes and 0.1 for electrons, against a measured 1.2 and 2.8 (Supardan and colleagues, 2019)."], "against_photoemission": "This very pair wasn't compared. In the check's HfO₂ on GaN, the barrier for holes is 0.31 eV above the median of 2 series of measurements (whose values span 1.3 eV). In the check's TiO₂ on GaN, the insulator's conduction edge over the channel's valence edge is 0.53 eV above one group's measured value, and the barrier for holes is 0.34 eV above one group's measured value. This design may miss by another amount.", "quench_ps": 13.8, "partly_crystallised": false, "strongest_bragg_peak_of_the_cations": 0.281, "barriers_ev": {"electrons": 0.959, "holes": 1.013}, "r2scan_gap_at_one_k_point_ev": 2.328, "largest_force_left_ev_angstrom": 0.09, "structure_from_learned_potential": {"lattice_angstrom": [[9.567, 5.524, 0.0], [-9.567, 5.524, 0.0], [0.0, 0.0, 46.839]], "sites_fractional": [["Ga", 0.0046, 0.5013, 0.5998], ["Ga", 0.1642, 0.8338, 0.6005], ["Ga", 0.9953, 0.0007, 0.6007], ["Ga", 0.1664, 0.3336, 0.5976], ["Ga", 0.3346, 0.6692, 0.5994], ["Ga", 0.3292, 0.1618, 0.6004], ["Ga", 0.5017, 0.4994, 0.5961], ["Ga", 0.666, 0.832, 0.5988], ["Ga", 0.5024, 0.997, 0.5993], ["Ga", 0.6628, 0.3268, 0.5961], ["Ga", 0.8319, 0.6641, 0.5998], ["Ga", 0.8366, 0.1686, 0.5988], ["N", 0.1693, 0.671, 0.5856], ["N", 0.3337, 0.9976, 0.5863], ["N", 0.165, 0.1642, 0.586], ["N", 0.335, 0.502, 0.5847], ["N", 0.4999, 0.8323, 0.5848], ["N", 0.4943, 0.3281, 0.5846], ["N", 0.6689, 0.6662, 0.585], ["N", 0.8326, 0.0001, 0.5852], ["N", 0.6678, 0.1633, 0.5849], ["N", 0.8327, 0.497, 0.5858], ["N", 0.9966, 0.8335, 0.5864], ["N", 0.0018, 0.336, 0.5848], ["Ga", 0.1674, 0.6677, 0.544], ["Ga", 0.3332, 0.9993, 0.5443], ["Ga", 0.1665, 0.1658, 0.544], ["Ga", 0.3333, 0.5008, 0.5433], ["Ga", 0.4998, 0.8331, 0.5436], ["Ga", 0.4983, 0.3319, 0.5431], ["Ga", 0.6678, 0.6673, 0.5434], ["Ga", 0.8337, 0.0, 0.5438], ["Ga", 0.6669, 0.1654, 0.5433], ["Ga", 0.8341, 0.5002, 0.5438], ["Ga", 0.9997, 0.8337, 0.5443], ["Ga", 0.0001, 0.3341, 0.5434], ["N", 0.0, 0.5, 0.5299], ["N", 0.1667, 0.8333, 0.5299], ["N", 0.0, 0.0, 0.5299], ["N", 0.1667, 0.3333, 0.5299], ["N", 0.3333, 0.6667, 0.5299], ["N", 0.3333, 0.1667, 0.5299], ["N", 0.5, 0.5, 0.5299], ["N", 0.6667, 0.8333, 0.5299], ["N", 0.5, 0.0, 0.5299], ["N", 0.6667, 0.3333, 0.5299], ["N", 0.8333, 0.6667, 0.5299], ["N", 0.8333, 0.1667, 0.5299], ["Ga", 0.0, 0.5, 0.4881], ["Ga", 0.1667, 0.8333, 0.4881], ["Ga", 0.0, 0.0, 0.4881], ["Ga", 0.1667, 0.3333, 0.4881], ["Ga", 0.3333, 0.6667, 0.4881], ["Ga", 0.3333, 0.1667, 0.4881], ["Ga", 0.5, 0.5, 0.4881], ["Ga", 0.6667, 0.8333, 0.4881], ["Ga", 0.5, 0.0, 0.4881], ["Ga", 0.6667, 0.3333, 0.4881], ["Ga", 0.8333, 0.6667, 0.4881], ["Ga", 0.8333, 0.1667, 0.4881], ["N", 0.1667, 0.6667, 0.4745], ["N", 0.3333, 1.0, 0.4745], ["N", 0.1667, 0.1667, 0.4745], ["N", 0.3333, 0.5, 0.4745], ["N", 0.5, 0.8333, 0.4745], ["N", 0.5, 0.3333, 0.4745], ["N", 0.6667, 0.6667, 0.4745], ["N", 0.8333, 1.0, 0.4745], ["N", 0.6667, 0.1667, 0.4745], ["N", 0.8333, 0.5, 0.4745], ["N", 0.0, 0.8333, 0.4745], ["N", 1.0, 0.3333, 0.4745], ["Ga", 0.1667, 0.6667, 0.4327], ["Ga", 0.3333, 1.0, 0.4327], ["Ga", 0.1667, 0.1667, 0.4327], ["Ga", 0.3333, 0.5, 0.4327], ["Ga", 0.5, 0.8333, 0.4327], ["Ga", 0.5, 0.3333, 0.4327], ["Ga", 0.6667, 0.6667, 0.4327], ["Ga", 0.8333, 1.0, 0.4327], ["Ga", 0.6667, 0.1667, 0.4327], ["Ga", 0.8333, 0.5, 0.4327], ["Ga", 0.0, 0.8333, 0.4327], ["Ga", 1.0, 0.3333, 0.4327], ["N", 0.0, 0.5, 0.419], ["N", 0.1667, 0.8333, 0.419], ["N", 0.0, 0.0, 0.419], ["N", 0.1667, 0.3333, 0.419], ["N", 0.3333, 0.6667, 0.419], ["N", 0.3333, 0.1667, 0.419], ["N", 0.5, 0.5, 0.419], ["N", 0.6667, 0.8333, 0.419], ["N", 0.5, 0.0, 0.419], ["N", 0.6667, 0.3333, 0.419], ["N", 0.8333, 0.6667, 0.419], ["N", 0.8333, 0.1667, 0.419], ["Ga", 0.0, 0.5, 0.3772], ["Ga", 0.1667, 0.8333, 0.3772], ["Ga", 0.0, 0.0, 0.3772], ["Ga", 0.1667, 0.3333, 0.3772], ["Ga", 0.3333, 0.6667, 0.3772], ["Ga", 0.3333, 0.1667, 0.3772], ["Ga", 0.5, 0.5, 0.3772], ["Ga", 0.6667, 0.8333, 0.3772], ["Ga", 0.5, 0.0, 0.3772], ["Ga", 0.6667, 0.3333, 0.3772], ["Ga", 0.8333, 0.6667, 0.3772], ["Ga", 0.8333, 0.1667, 0.3772], ["N", 0.1667, 0.6667, 0.3636], ["N", 0.3333, 1.0, 0.3636], ["N", 0.1667, 0.1667, 0.3636], ["N", 0.3333, 0.5, 0.3636], ["N", 0.5, 0.8333, 0.3636], ["N", 0.5, 0.3333, 0.3636], ["N", 0.6667, 0.6667, 0.3636], ["N", 0.8333, 1.0, 0.3636], ["N", 0.6667, 0.1667, 0.3636], ["N", 0.8333, 0.5, 0.3636], ["N", 0.0, 0.8333, 0.3636], ["N", 1.0, 0.3333, 0.3636], ["H", 0.3333, 1.0, 0.3418], ["H", 0.1667, 0.1667, 0.3418], ["H", 0.3333, 0.5, 0.3418], ["H", 0.5, 0.8333, 0.3418], ["H", 0.6667, 0.6667, 0.3418], ["H", 0.6667, 0.1667, 0.3418], ["H", 0.8333, 0.5, 0.3418], ["H", 0.0, 0.8333, 0.3418], ["H", 1.0, 0.3333, 0.3418], ["Ga", 0.9929, 0.5051, 0.9994], ["Ga", 0.1655, 0.8361, 0.0005], ["Ga", 0.9945, 0.9974, 0.0003], ["Ga", 0.162, 0.3324, 0.0025], ["Ga", 0.3281, 0.6643, 0.0006], ["Ga", 0.3303, 0.1687, 0.9989], ["Ga", 0.4941, 0.4971, 0.0032], ["Ga", 0.6566, 0.8248, 0.999], ["Ga", 0.4988, 0.002, 0.9989], ["Ga", 0.6661, 0.3327, 0.0006], ["Ga", 0.82, 0.6619, 0.0003], ["Ga", 0.8308, 0.1649, 0.0017], ["N", 0.1615, 0.6675, 0.0139], ["N", 0.3327, 0.0037, 0.0131], ["N", 0.1634, 0.164, 0.0142], ["N", 0.3275, 0.4991, 0.0152], ["N", 0.4949, 0.8341, 0.0127], ["N", 0.4979, 0.3299, 0.0138], ["N", 0.6593, 0.6648, 0.0155], ["N", 0.8246, 0.9936, 0.0135], ["N", 0.664, 0.1649, 0.0141], ["N", 0.8284, 0.5008, 0.0145], ["N", 0.9934, 0.8286, 0.0124], ["N", 0.9958, 0.3376, 0.0132], ["Ga", 0.1659, 0.6666, 0.0554], ["Ga", 0.3339, 0.001, 0.055], ["Ga", 0.1668, 0.1659, 0.0556], ["Ga", 0.3327, 0.5004, 0.0563], ["Ga", 0.4998, 0.8339, 0.0549], ["Ga", 0.4998, 0.3321, 0.0555], ["Ga", 0.6664, 0.6671, 0.0563], ["Ga", 0.8318, 0.9984, 0.0553], ["Ga", 0.6659, 0.1662, 0.0555], ["Ga", 0.8331, 0.5002, 0.0556], ["Ga", 0.9991, 0.8324, 0.0549], ["Ga", 0.9994, 0.3346, 0.0554], ["N", 0.0, 0.5, 0.0691], ["N", 0.1667, 0.8333, 0.0691], ["N", 0.0, 0.0, 0.0691], ["N", 0.1667, 0.3333, 0.0691], ["N", 0.3333, 0.6667, 0.0691], ["N", 0.3333, 0.1667, 0.0691], ["N", 0.5, 0.5, 0.0691], ["N", 0.6667, 0.8333, 0.0691], ["N", 0.5, 0.0, 0.0691], ["N", 0.6667, 0.3333, 0.0691], ["N", 0.8333, 0.6667, 0.0691], ["N", 0.8333, 0.1667, 0.0691], ["Ga", 0.0, 0.5, 0.1109], ["Ga", 0.1667, 0.8333, 0.1109], ["Ga", 0.0, 0.0, 0.1109], ["Ga", 0.1667, 0.3333, 0.1109], ["Ga", 0.3333, 0.6667, 0.1109], ["Ga", 0.3333, 0.1667, 0.1109], ["Ga", 0.5, 0.5, 0.1109], ["Ga", 0.6667, 0.8333, 0.1109], ["Ga", 0.5, 0.0, 0.1109], ["Ga", 0.6667, 0.3333, 0.1109], ["Ga", 0.8333, 0.6667, 0.1109], ["Ga", 0.8333, 0.1667, 0.1109], ["N", 0.1667, 0.6667, 0.1246], ["N", 0.3333, 1.0, 0.1246], ["N", 0.1667, 0.1667, 0.1246], ["N", 0.3333, 0.5, 0.1246], ["N", 0.5, 0.8333, 0.1246], ["N", 0.5, 0.3333, 0.1246], ["N", 0.6667, 0.6667, 0.1246], ["N", 0.8333, 1.0, 0.1246], ["N", 0.6667, 0.1667, 0.1246], ["N", 0.8333, 0.5, 0.1246], ["N", 0.0, 0.8333, 0.1246], ["N", 1.0, 0.3333, 0.1246], ["Ga", 0.1667, 0.6667, 0.1663], ["Ga", 0.3333, 1.0, 0.1663], ["Ga", 0.1667, 0.1667, 0.1663], ["Ga", 0.3333, 0.5, 0.1663], ["Ga", 0.5, 0.8333, 0.1663], ["Ga", 0.5, 0.3333, 0.1663], ["Ga", 0.6667, 0.6667, 0.1663], ["Ga", 0.8333, 1.0, 0.1663], ["Ga", 0.6667, 0.1667, 0.1663], ["Ga", 0.8333, 0.5, 0.1663], ["Ga", 0.0, 0.8333, 0.1663], ["Ga", 1.0, 0.3333, 0.1663], ["N", 0.0, 0.5, 0.18], ["N", 0.1667, 0.8333, 0.18], ["N", 0.0, 0.0, 0.18], ["N", 0.1667, 0.3333, 0.18], ["N", 0.3333, 0.6667, 0.18], ["N", 0.3333, 0.1667, 0.18], ["N", 0.5, 0.5, 0.18], ["N", 0.6667, 0.8333, 0.18], ["N", 0.5, 0.0, 0.18], ["N", 0.6667, 0.3333, 0.18], ["N", 0.8333, 0.6667, 0.18], ["N", 0.8333, 0.1667, 0.18], ["Ga", 0.0, 0.5, 0.2218], ["Ga", 0.1667, 0.8333, 0.2218], ["Ga", 0.0, 0.0, 0.2218], ["Ga", 0.1667, 0.3333, 0.2218], ["Ga", 0.3333, 0.6667, 0.2218], ["Ga", 0.3333, 0.1667, 0.2218], ["Ga", 0.5, 0.5, 0.2218], ["Ga", 0.6667, 0.8333, 0.2218], ["Ga", 0.5, 0.0, 0.2218], ["Ga", 0.6667, 0.3333, 0.2218], ["Ga", 0.8333, 0.6667, 0.2218], ["Ga", 0.8333, 0.1667, 0.2218], ["N", 0.1667, 0.6667, 0.2355], ["N", 0.3333, 1.0, 0.2355], ["N", 0.1667, 0.1667, 0.2355], ["N", 0.3333, 0.5, 0.2355], ["N", 0.5, 0.8333, 0.2355], ["N", 0.5, 0.3333, 0.2355], ["N", 0.6667, 0.6667, 0.2355], ["N", 0.8333, 1.0, 0.2355], ["N", 0.6667, 0.1667, 0.2355], ["N", 0.8333, 0.5, 0.2355], ["N", 0.0, 0.8333, 0.2355], ["N", 1.0, 0.3333, 0.2355], ["H", 0.3333, 1.0, 0.2572], ["H", 0.1667, 0.1667, 0.2572], ["H", 0.3333, 0.5, 0.2572], ["H", 0.5, 0.8333, 0.2572], ["H", 0.6667, 0.6667, 0.2572], ["H", 0.6667, 0.1667, 0.2572], ["H", 0.8333, 0.5, 0.2572], ["H", 0.0, 0.8333, 0.2572], ["H", 1.0, 0.3333, 0.2572], ["O", 0.87, 0.1878, 0.6372], ["Ti", 0.6762, 0.3191, 0.7511], ["O", 0.1957, 0.3565, 0.6364], ["O", 0.1292, 0.8345, 0.6399], ["O", 0.4484, 0.4619, 0.9649], ["O", 0.3841, 0.4907, 0.9164], ["O", 0.6149, 0.2955, 0.6348], ["Hf", 0.6956, 0.1852, 0.9364], ["O", 0.8183, 0.4543, 0.6759], ["Ti", 0.94, 0.1348, 0.6656], ["O", 0.3431, 0.4277, 0.6861], ["O", 0.9814, 0.5525, 0.96], ["Hf", 0.338, 0.0143, 0.9341], ["O", 0.5384, 0.3078, 0.6865], ["O", 0.2799, 0.835, 0.9098], ["O", 0.8726, 0.7797, 0.7473], ["O", 0.2467, 0.3744, 0.8462], ["Hf", 0.9743, 0.131, 0.9366], ["O", 0.5161, 0.0092, 0.693], ["Ti", 0.57, 0.3242, 0.8924], ["O", 0.5163, 0.9977, 0.639], ["O", 0.5502, 0.394, 0.7679], ["O", 0.7009, 0.7683, 0.7939], ["Hf", 0.7117, 0.6273, 0.7667], ["O", 0.9044, 0.4567, 0.8267], ["Ti", 0.241, 0.1026, 0.8714], ["O", 0.2132, 0.0412, 0.9068], ["O", 0.1486, 0.7283, 0.8265], ["O", 0.6606, 0.8315, 0.637], ["O", 0.2475, 0.1201, 0.8226], ["O", 0.3027, 0.384, 0.7946], ["Hf", 0.8758, 0.3974, 0.8706], ["O", 0.0375, 0.5938, 0.7037], ["O", 0.0726, 0.6573, 0.7665], ["O", 0.5049, 0.1483, 0.7421], ["O", 0.2086, 0.881, 0.7389], ["O", 0.9289, 0.988, 0.9042], ["O", 0.7824, 0.0131, 0.6828], ["O", 0.6226, 0.4638, 0.9194], ["O", 0.1554, 0.2622, 0.9126], ["Ti", 0.3936, 0.4014, 0.7608], ["Ti", 0.9442, 0.653, 0.8262], ["Hf", 0.8932, 0.1063, 0.8712], ["O", 0.2938, 0.6426, 0.9624], ["O", 0.3054, 0.038, 0.6922], ["O", 0.6814, 0.366, 0.863], ["Ti", 0.2567, 0.7716, 0.7688], ["O", 0.0585, 0.3572, 0.8059], ["Hf", 0.473, 0.1295, 0.6646], ["O", 0.5109, 0.5919, 0.749], ["O", 0.8379, 0.1643, 0.962], ["O", 0.0361, 0.539, 0.6376], ["O", 0.3274, 0.1771, 0.9575], ["O", 0.6524, 0.7122, 0.9058], ["Hf", 0.8374, 0.7918, 0.8907], ["Ti", 0.1491, 0.2113, 0.8217], ["O", 0.9987, 0.0211, 0.6406], ["O", 0.8096, 0.6011, 0.8008], ["Ti", 0.4093, 0.661, 0.7277], ["Hf", 0.992, 0.6527, 0.662], ["O", 0.9671, 0.0848, 0.8119], ["Hf", 0.8529, 0.8724, 0.8191], ["O", 0.7047, 0.3363, 0.9622], ["O", 0.2532, 0.941, 0.8583], ["O", 0.8207, 0.6327, 0.6398], ["O", 0.744, 0.611, 0.9631], ["O", 0.9823, 0.0003, 0.9618], ["O", 0.7471, 0.2771, 0.7824], ["Hf", 0.5879, 0.8932, 0.6676], ["O", 0.2647, 0.2726, 0.7371], ["Ti", 0.3016, 0.3314, 0.9419], ["O", 0.491, 0.7231, 0.6935], ["Ti", 0.1925, 0.3233, 0.707], ["O", 0.5056, 0.4944, 0.6369], ["O", 0.8678, 0.7368, 0.8507], ["O", 0.8057, 0.1989, 0.8443], ["O", 0.1501, 0.3039, 0.9632], ["O", 0.6071, 0.7556, 0.9618], ["O", 0.7873, 0.5158, 0.7419], ["Hf", 0.2263, 0.4401, 0.8861], ["O", 0.1059, 0.1447, 0.6879], ["O", 0.0132, 0.3105, 0.6912], ["O", 0.326, 0.9297, 0.7918], ["O", 0.3132, 0.1221, 0.64], ["O", 0.3975, 0.2697, 0.8776], ["Ti", 0.807, 0.5246, 0.9374], ["O", 0.3187, 0.6582, 0.7855], ["Hf", 0.1347, 0.9944, 0.6676], ["Ti", 0.2111, 0.9289, 0.8179], ["O", 0.1641, 0.5703, 0.9038], ["O", 0.8009, 0.3731, 0.9121], ["O", 0.5138, 0.0351, 0.959], ["O", 0.026, 0.8539, 0.8086], ["O", 0.7889, 0.2914, 0.7252], ["Ti", 0.9154, 0.4025, 0.7005], ["O", 0.7827, 0.9109, 0.8563], ["O", 0.0168, 0.8155, 0.6906], ["O", 0.0851, 0.1196, 0.8603], ["O", 0.9014, 0.6804, 0.9152], ["O", 0.8082, 0.1288, 0.9083], ["Ti", 0.3475, 0.5004, 0.6508], ["O", 0.9953, 0.6073, 0.8692], ["O", 0.202, 0.8556, 0.9611], ["O", 0.2441, 0.5038, 0.7277], ["O", 0.0167, 0.3304, 0.8759], ["O", 0.2861, 0.6168, 0.8547], ["Hf", 0.1704, 0.6733, 0.9398], ["Ti", 0.393, 0.9931, 0.7231], ["Hf", 0.6459, 0.4512, 0.6591], ["O", 0.3572, 0.6614, 0.6387], ["Hf", 0.2459, 0.5163, 0.815], ["O", 0.3954, 0.8181, 0.7383], ["Ti", 0.8693, 0.2965, 0.8102], ["Hf", 0.2009, 0.7284, 0.8704], ["O", 0.5235, 0.153, 0.9112], ["Ti", 0.5786, 0.615, 0.9388], ["Hf", 0.0039, 0.7249, 0.7326]]}, "structure_after_r2scan": {"lattice_angstrom": [[9.567, 5.524, 0.0], [-9.567, 5.524, 0.0], [0.0, 0.0, 46.839]], "sites_fractional": [["Ga", 0.0072, 0.5013, 0.5994], ["Ga", 0.1677, 0.8335, 0.5999], ["Ga", 0.9987, 0.0003, 0.6006], ["Ga", 0.1683, 0.3319, 0.5974], ["Ga", 0.3362, 0.6679, 0.5991], ["Ga", 0.3326, 0.1615, 0.6001], ["Ga", 0.5047, 0.4989, 0.596], ["Ga", 0.6685, 0.832, 0.5988], ["Ga", 0.5054, 0.9968, 0.5993], ["Ga", 0.6662, 0.3275, 0.5959], ["Ga", 0.8354, 0.6647, 0.5996], ["Ga", 0.8395, 0.1686, 0.5991], ["N", 0.1716, 0.6706, 0.5852], ["N", 0.337, 0.9976, 0.586], ["N", 0.1678, 0.1632, 0.5858], ["N", 0.3371, 0.5006, 0.5846], ["N", 0.502, 0.8317, 0.5848], ["N", 0.4973, 0.3279, 0.5845], ["N", 0.6717, 0.6663, 0.585], ["N", 0.8357, 0.0003, 0.5854], ["N", 0.671, 0.1634, 0.5849], ["N", 0.8357, 0.4975, 0.5856], ["N", 0.9998, 0.8337, 0.5863], ["N", 0.0041, 0.3353, 0.5847], ["Ga", 0.1677, 0.6677, 0.5439], ["Ga", 0.3338, 0.9994, 0.5442], ["Ga", 0.1668, 0.1657, 0.544], ["Ga", 0.3335, 0.5006, 0.5433], ["Ga", 0.5, 0.8331, 0.5436], ["Ga", 0.4985, 0.3318, 0.5431], ["Ga", 0.6681, 0.6675, 0.5434], ["Ga", 0.8341, 0.0002, 0.5439], ["Ga", 0.6673, 0.1653, 0.5434], ["Ga", 0.8344, 0.5004, 0.5438], ["Ga", 0.9999, 0.8338, 0.5443], ["Ga", 0.0002, 0.3339, 0.5435], ["N", 0.0, 0.5, 0.5299], ["N", 0.1667, 0.8333, 0.5299], ["N", 0.0, 0.0, 0.5299], ["N", 0.1667, 0.3333, 0.5299], ["N", 0.3333, 0.6667, 0.5299], ["N", 0.3333, 0.1667, 0.5299], ["N", 0.5, 0.5, 0.5299], ["N", 0.6667, 0.8333, 0.5299], ["N", 0.5, 0.0, 0.5299], ["N", 0.6667, 0.3333, 0.5299], ["N", 0.8333, 0.6667, 0.5299], ["N", 0.8333, 0.1667, 0.5299], ["Ga", 0.0, 0.5, 0.4881], ["Ga", 0.1667, 0.8333, 0.4881], ["Ga", 0.0, 0.0, 0.4881], ["Ga", 0.1667, 0.3333, 0.4881], ["Ga", 0.3333, 0.6667, 0.4881], ["Ga", 0.3333, 0.1667, 0.4881], ["Ga", 0.5, 0.5, 0.4881], ["Ga", 0.6667, 0.8333, 0.4881], ["Ga", 0.5, 0.0, 0.4881], ["Ga", 0.6667, 0.3333, 0.4881], ["Ga", 0.8333, 0.6667, 0.4881], ["Ga", 0.8333, 0.1667, 0.4881], ["N", 0.1667, 0.6667, 0.4745], ["N", 0.3333, 1.0, 0.4745], ["N", 0.1667, 0.1667, 0.4745], ["N", 0.3333, 0.5, 0.4745], ["N", 0.5, 0.8333, 0.4745], ["N", 0.5, 0.3333, 0.4745], ["N", 0.6667, 0.6667, 0.4745], ["N", 0.8333, 1.0, 0.4745], ["N", 0.6667, 0.1667, 0.4745], ["N", 0.8333, 0.5, 0.4745], ["N", 0.0, 0.8333, 0.4745], ["N", 1.0, 0.3333, 0.4745], ["Ga", 0.1667, 0.6667, 0.4327], ["Ga", 0.3333, 1.0, 0.4327], ["Ga", 0.1667, 0.1667, 0.4327], ["Ga", 0.3333, 0.5, 0.4327], ["Ga", 0.5, 0.8333, 0.4327], ["Ga", 0.5, 0.3333, 0.4327], ["Ga", 0.6667, 0.6667, 0.4327], ["Ga", 0.8333, 1.0, 0.4327], ["Ga", 0.6667, 0.1667, 0.4327], ["Ga", 0.8333, 0.5, 0.4327], ["Ga", 0.0, 0.8333, 0.4327], ["Ga", 1.0, 0.3333, 0.4327], ["N", 0.0, 0.5, 0.419], ["N", 0.1667, 0.8333, 0.419], ["N", 0.0, 0.0, 0.419], ["N", 0.1667, 0.3333, 0.419], ["N", 0.3333, 0.6667, 0.419], ["N", 0.3333, 0.1667, 0.419], ["N", 0.5, 0.5, 0.419], ["N", 0.6667, 0.8333, 0.419], ["N", 0.5, 0.0, 0.419], ["N", 0.6667, 0.3333, 0.419], ["N", 0.8333, 0.6667, 0.419], ["N", 0.8333, 0.1667, 0.419], ["Ga", 0.0, 0.5, 0.3772], ["Ga", 0.1667, 0.8333, 0.3772], ["Ga", 0.0, 0.0, 0.3772], ["Ga", 0.1667, 0.3333, 0.3772], ["Ga", 0.3333, 0.6667, 0.3772], ["Ga", 0.3333, 0.1667, 0.3772], ["Ga", 0.5, 0.5, 0.3772], ["Ga", 0.6667, 0.8333, 0.3772], ["Ga", 0.5, 0.0, 0.3772], ["Ga", 0.6667, 0.3333, 0.3772], ["Ga", 0.8333, 0.6667, 0.3772], ["Ga", 0.8333, 0.1667, 0.3772], ["N", 0.1667, 0.6667, 0.3636], ["N", 0.3333, 1.0, 0.3636], ["N", 0.1667, 0.1667, 0.3636], ["N", 0.3333, 0.5, 0.3636], ["N", 0.5, 0.8333, 0.3636], ["N", 0.5, 0.3333, 0.3636], ["N", 0.6667, 0.6667, 0.3636], ["N", 0.8333, 1.0, 0.3636], ["N", 0.6667, 0.1667, 0.3636], ["N", 0.8333, 0.5, 0.3636], ["N", 0.0, 0.8333, 0.3636], ["N", 1.0, 0.3333, 0.3636], ["H", 0.3333, 1.0, 0.3418], ["H", 0.1667, 0.1667, 0.3418], ["H", 0.3333, 0.5, 0.3418], ["H", 0.5, 0.8333, 0.3418], ["H", 0.6667, 0.6667, 0.3418], ["H", 0.6667, 0.1667, 0.3418], ["H", 0.8333, 0.5, 0.3418], ["H", 0.0, 0.8333, 0.3418], ["H", 1.0, 0.3333, 0.3418], ["Ga", 0.9954, 0.5079, 0.999], ["Ga", 0.1684, 0.8381, 0.0003], ["Ga", 0.9969, 0.9997, 0.0001], ["Ga", 0.1642, 0.3345, 0.0022], ["Ga", 0.3309, 0.6661, 0.0008], ["Ga", 0.3324, 0.1711, 0.9986], ["Ga", 0.4965, 0.499, 0.0028], ["Ga", 0.6589, 0.8267, 0.9985], ["Ga", 0.5017, 0.0049, 0.9986], ["Ga", 0.6691, 0.3353, 0.0003], ["Ga", 0.8224, 0.6642, 0.0003], ["Ga", 0.8325, 0.1664, 0.0016], ["N", 0.1641, 0.6694, 0.0139], ["N", 0.3352, 0.0062, 0.013], ["N", 0.1656, 0.1664, 0.0141], ["N", 0.3299, 0.5004, 0.0151], ["N", 0.4976, 0.8364, 0.0127], ["N", 0.5004, 0.332, 0.0135], ["N", 0.6609, 0.6664, 0.0153], ["N", 0.8268, 0.9953, 0.0134], ["N", 0.6667, 0.1675, 0.0141], ["N", 0.8312, 0.5033, 0.0144], ["N", 0.9961, 0.8309, 0.0123], ["N", 0.9979, 0.3396, 0.013], ["Ga", 0.166, 0.6668, 0.0553], ["Ga", 0.3343, 0.0014, 0.0549], ["Ga", 0.1671, 0.1662, 0.0555], ["Ga", 0.3329, 0.5004, 0.0562], ["Ga", 0.5003, 0.8344, 0.0548], ["Ga", 0.5, 0.3324, 0.0553], ["Ga", 0.6664, 0.6673, 0.0561], ["Ga", 0.8319, 0.9985, 0.0551], ["Ga", 0.6662, 0.1665, 0.0554], ["Ga", 0.8333, 0.5005, 0.0555], ["Ga", 0.9994, 0.8326, 0.0548], ["Ga", 0.9997, 0.335, 0.0553], ["N", 0.0, 0.5, 0.0691], ["N", 0.1667, 0.8333, 0.0691], ["N", 0.0, 0.0, 0.0691], ["N", 0.1667, 0.3333, 0.0691], ["N", 0.3333, 0.6667, 0.0691], ["N", 0.3333, 0.1667, 0.0691], ["N", 0.5, 0.5, 0.0691], ["N", 0.6667, 0.8333, 0.0691], ["N", 0.5, 0.0, 0.0691], ["N", 0.6667, 0.3333, 0.0691], ["N", 0.8333, 0.6667, 0.0691], ["N", 0.8333, 0.1667, 0.0691], ["Ga", 0.0, 0.5, 0.1109], ["Ga", 0.1667, 0.8333, 0.1109], ["Ga", 0.0, 0.0, 0.1109], ["Ga", 0.1667, 0.3333, 0.1109], ["Ga", 0.3333, 0.6667, 0.1109], ["Ga", 0.3333, 0.1667, 0.1109], ["Ga", 0.5, 0.5, 0.1109], ["Ga", 0.6667, 0.8333, 0.1109], ["Ga", 0.5, 0.0, 0.1109], ["Ga", 0.6667, 0.3333, 0.1109], ["Ga", 0.8333, 0.6667, 0.1109], ["Ga", 0.8333, 0.1667, 0.1109], ["N", 0.1667, 0.6667, 0.1246], ["N", 0.3333, 1.0, 0.1246], ["N", 0.1667, 0.1667, 0.1246], ["N", 0.3333, 0.5, 0.1246], ["N", 0.5, 0.8333, 0.1246], ["N", 0.5, 0.3333, 0.1246], ["N", 0.6667, 0.6667, 0.1246], ["N", 0.8333, 1.0, 0.1246], ["N", 0.6667, 0.1667, 0.1246], ["N", 0.8333, 0.5, 0.1246], ["N", 0.0, 0.8333, 0.1246], ["N", 1.0, 0.3333, 0.1246], ["Ga", 0.1667, 0.6667, 0.1663], ["Ga", 0.3333, 1.0, 0.1663], ["Ga", 0.1667, 0.1667, 0.1663], ["Ga", 0.3333, 0.5, 0.1663], ["Ga", 0.5, 0.8333, 0.1663], ["Ga", 0.5, 0.3333, 0.1663], ["Ga", 0.6667, 0.6667, 0.1663], ["Ga", 0.8333, 1.0, 0.1663], ["Ga", 0.6667, 0.1667, 0.1663], ["Ga", 0.8333, 0.5, 0.1663], ["Ga", 0.0, 0.8333, 0.1663], ["Ga", 1.0, 0.3333, 0.1663], ["N", 0.0, 0.5, 0.18], ["N", 0.1667, 0.8333, 0.18], ["N", 0.0, 0.0, 0.18], ["N", 0.1667, 0.3333, 0.18], ["N", 0.3333, 0.6667, 0.18], ["N", 0.3333, 0.1667, 0.18], ["N", 0.5, 0.5, 0.18], ["N", 0.6667, 0.8333, 0.18], ["N", 0.5, 0.0, 0.18], ["N", 0.6667, 0.3333, 0.18], ["N", 0.8333, 0.6667, 0.18], ["N", 0.8333, 0.1667, 0.18], ["Ga", 0.0, 0.5, 0.2218], ["Ga", 0.1667, 0.8333, 0.2218], ["Ga", 0.0, 0.0, 0.2218], ["Ga", 0.1667, 0.3333, 0.2218], ["Ga", 0.3333, 0.6667, 0.2218], ["Ga", 0.3333, 0.1667, 0.2218], ["Ga", 0.5, 0.5, 0.2218], ["Ga", 0.6667, 0.8333, 0.2218], ["Ga", 0.5, 0.0, 0.2218], ["Ga", 0.6667, 0.3333, 0.2218], ["Ga", 0.8333, 0.6667, 0.2218], ["Ga", 0.8333, 0.1667, 0.2218], ["N", 0.1667, 0.6667, 0.2355], ["N", 0.3333, 1.0, 0.2355], ["N", 0.1667, 0.1667, 0.2355], ["N", 0.3333, 0.5, 0.2355], ["N", 0.5, 0.8333, 0.2355], ["N", 0.5, 0.3333, 0.2355], ["N", 0.6667, 0.6667, 0.2355], ["N", 0.8333, 1.0, 0.2355], ["N", 0.6667, 0.1667, 0.2355], ["N", 0.8333, 0.5, 0.2355], ["N", 0.0, 0.8333, 0.2355], ["N", 1.0, 0.3333, 0.2355], ["H", 0.3333, 1.0, 0.2572], ["H", 0.1667, 0.1667, 0.2572], ["H", 0.3333, 0.5, 0.2572], ["H", 0.5, 0.8333, 0.2572], ["H", 0.6667, 0.6667, 0.2572], ["H", 0.6667, 0.1667, 0.2572], ["H", 0.8333, 0.5, 0.2572], ["H", 0.0, 0.8333, 0.2572], ["H", 1.0, 0.3333, 0.2572], ["O", 0.876, 0.1855, 0.6376], ["Ti", 0.6833, 0.3351, 0.7506], ["O", 0.1964, 0.3468, 0.6362], ["O", 0.1364, 0.8332, 0.6392], ["O", 0.456, 0.4693, 0.9644], ["O", 0.3963, 0.4965, 0.9157], ["O", 0.6242, 0.301, 0.6347], ["Hf", 0.7045, 0.1951, 0.9361], ["O", 0.8263, 0.4559, 0.6754], ["Ti", 0.9555, 0.1385, 0.6653], ["O", 0.3477, 0.4322, 0.6857], ["O", 0.9906, 0.5598, 0.9597], ["Hf", 0.3448, 0.0184, 0.9342], ["O", 0.5456, 0.3126, 0.6862], ["O", 0.2907, 0.8413, 0.9103], ["O", 0.8981, 0.7941, 0.7469], ["O", 0.2587, 0.3826, 0.8438], ["Hf", 0.9829, 0.1407, 0.9371], ["O", 0.5366, 0.023, 0.6929], ["Ti", 0.5763, 0.3309, 0.8929], ["O", 0.5259, 0.0011, 0.6388], ["O", 0.5598, 0.4147, 0.7647], ["O", 0.7299, 0.7918, 0.7929], ["Hf", 0.7324, 0.6454, 0.7659], ["O", 0.9041, 0.4671, 0.8284], ["Ti", 0.2524, 0.1054, 0.8718], ["O", 0.2175, 0.0427, 0.9071], ["O", 0.1614, 0.7305, 0.8269], ["O", 0.6649, 0.8338, 0.637], ["O", 0.278, 0.1282, 0.8236], ["O", 0.3025, 0.3851, 0.7921], ["Hf", 0.8847, 0.4031, 0.8711], ["O", 0.0485, 0.5911, 0.7031], ["O", 0.092, 0.6629, 0.766], ["O", 0.5173, 0.1594, 0.7414], ["O", 0.2263, 0.8848, 0.7381], ["O", 0.9371, 0.0004, 0.9044], ["O", 0.8011, 0.0162, 0.6833], ["O", 0.6331, 0.4735, 0.9195], ["O", 0.1635, 0.2713, 0.9122], ["Ti", 0.3978, 0.4208, 0.7575], ["Ti", 0.9581, 0.6645, 0.8267], ["Hf", 0.9154, 0.1242, 0.8711], ["O", 0.3031, 0.6466, 0.9625], ["O", 0.3175, 0.037, 0.6913], ["O", 0.6861, 0.3637, 0.8636], ["Ti", 0.2757, 0.7795, 0.7683], ["O", 0.0609, 0.3874, 0.8023], ["Hf", 0.4845, 0.1349, 0.6641], ["O", 0.5443, 0.6227, 0.7476], ["O", 0.8407, 0.1665, 0.962], ["O", 0.0416, 0.5365, 0.6371], ["O", 0.3325, 0.1829, 0.9575], ["O", 0.6626, 0.7207, 0.9049], ["Hf", 0.8482, 0.806, 0.89], ["Ti", 0.1832, 0.2205, 0.8197], ["O", 0.0082, 0.021, 0.6406], ["O", 0.8297, 0.6177, 0.8001], ["Ti", 0.4342, 0.6746, 0.7277], ["Hf", 0.0, 0.6516, 0.6616], ["O", 0.0049, 0.1026, 0.8087], ["Hf", 0.8803, 0.8927, 0.8182], ["O", 0.7123, 0.3434, 0.9621], ["O", 0.2665, 0.9436, 0.8591], ["O", 0.8289, 0.6354, 0.6395], ["O", 0.7523, 0.6195, 0.9629], ["O", 0.99, 0.0079, 0.9617], ["O", 0.75, 0.2943, 0.7823], ["Hf", 0.6062, 0.9052, 0.668], ["O", 0.2856, 0.2699, 0.7361], ["Ti", 0.3092, 0.3387, 0.9412], ["O", 0.5051, 0.7321, 0.6927], ["Ti", 0.204, 0.3178, 0.7073], ["O", 0.51, 0.4936, 0.6365], ["O", 0.8837, 0.7508, 0.8506], ["O", 0.8238, 0.211, 0.8434], ["O", 0.1561, 0.3109, 0.9628], ["O", 0.6161, 0.7639, 0.9611], ["O", 0.8043, 0.5305, 0.7412], ["Hf", 0.2422, 0.4492, 0.8845], ["O", 0.1209, 0.1448, 0.6875], ["O", 0.0277, 0.3107, 0.6922], ["O", 0.345, 0.935, 0.7918], ["O", 0.3219, 0.1226, 0.6395], ["O", 0.4032, 0.2785, 0.8788], ["Ti", 0.8183, 0.537, 0.9369], ["O", 0.3403, 0.6674, 0.7848], ["Hf", 0.1461, 0.9927, 0.667], ["Ti", 0.2321, 0.9337, 0.8186], ["O", 0.1836, 0.5781, 0.904], ["O", 0.812, 0.3856, 0.9126], ["O", 0.5211, 0.0422, 0.9591], ["O", 0.0496, 0.8665, 0.8088], ["O", 0.7994, 0.3017, 0.7255], ["Ti", 0.9238, 0.4013, 0.6998], ["O", 0.8069, 0.9323, 0.8548], ["O", 0.0301, 0.8147, 0.6903], ["O", 0.103, 0.1266, 0.8596], ["O", 0.9087, 0.6926, 0.9148], ["O", 0.8253, 0.1512, 0.9074], ["Ti", 0.3483, 0.4954, 0.6498], ["O", 0.0081, 0.6135, 0.8706], ["O", 0.2101, 0.8594, 0.9613], ["O", 0.2825, 0.4976, 0.733], ["O", 0.0351, 0.3466, 0.8741], ["O", 0.2979, 0.6215, 0.8543], ["Hf", 0.1815, 0.6783, 0.9398], ["Ti", 0.41, 0.0018, 0.7229], ["Hf", 0.6544, 0.4561, 0.6591], ["O", 0.3551, 0.6539, 0.6381], ["Hf", 0.2516, 0.5241, 0.8138], ["O", 0.4154, 0.828, 0.7378], ["Ti", 0.8759, 0.3139, 0.8096], ["Hf", 0.2136, 0.7321, 0.871], ["O", 0.5306, 0.1605, 0.9115], ["Ti", 0.5874, 0.6223, 0.9381], ["Hf", 0.0199, 0.728, 0.7323]]}, "definitions": "The barrier for holes is the channel's valence edge less the insulator's, and that for electrons is the insulator's conduction edge less the channel's. By our own rule, the glass's valence edge passes over one filled level for every 20 anions, which in oxides usually puts it 0.2 to 0.7 eV under the highest, and with nitrogen can put it further. Its conduction edge passes over up to as many empty levels that are spread over fewer than ten atoms.", "run_times": ["r²SCAN and HSE06 on the channel's crystal (4 atoms): 11 s on 16 vCPUs (Intel Xeon).", "melt, quench and vibrations of the glass with PET-MAD, 6 runs (102 atoms): 2,140 to 2,190 s each on 4 vCPUs (AMD EPYC).", "r²SCAN relaxation of the glass in the DFT code, 6 runs (102 atoms): 198 to 529 s each on 16 vCPUs (AMD EPYC, Intel Xeon).", "levels of the glass in the DFT code, once with HSE06 and twice with dielectric-dependent PBE0, 6 runs (102 atoms): 435 to 1,007 s each on 16 vCPUs (AMD EPYC, Intel Xeon).", "melt and quench of the insulator on the channel with PET-MAD, 10 runs (285 atoms): 723 to 2,767 s each on 16 vCPUs (AMD EPYC, Intel Xeon).", "r²SCAN relaxation of the stack in the DFT code, 10 runs (375 atoms): 566 to 1,362 s each on 16 vCPUs (AMD EPYC, Intel Xeon)."]}